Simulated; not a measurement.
{"formula": "Ag2HgGeS4", "space_group": "Pc", "property": "large polarons", "method": {"name": "r²SCAN, by Fröhlich's model and Feynman's solution of it, from the band masses, the Born charges and the vibrations at Γ", "program": "dft", "known_error": "In our tests on six simple semiconductors and halides, the electrons' coupling lay within 20% of the value that follows from measurements in five (listed by Devreese, arXiv:cond-mat/0004497) and was half of it in CuCl (whose measured phonon we took from memory), and holes, edges of d or f bands and compounds of Pb, Bi or Po weren't tested."}, "notes": ["Spin–orbit coupling is left out. Where an edge is made of the levels of Hg, other than s levels, it can change that carrier's mass severalfold, and the other values change with the mass.", "Masses are in electron masses, at the polar phonons' energy from each band edge, and α is the Fröhlich coupling. The model leaves out short-range forces, which can trap a carrier whatever its α.", "Here k is in the reciprocal vectors of the cell that is given.", "The remaining notes are on the crystal's structure and ground state.", "r²SCAN puts Cu's and Ag's filled d levels too high, so such a compound's gap is typically 0.6 to 1.1 eV too narrow, and can close."], "caution": "Some of these results are doubtful; see the notes after them.", "structure": {"cell": {"a": 6.661, "b": 6.928, "c": 10.405, "beta": 129.46}, "sites": [["Ag", "2a", 0, 0.1512, 0], ["Ag", "2a", 0.2283, 0.317, 0.7537], ["Hg", "2a", 0.7211, 0.3116, 0.2383], ["Ge", "2a", 0.491, 0.1822, 0.4975], ["S", "2a", 0.1596, 0.1835, 0.5001], ["S", "2a", 0.3676, 0.3322, 0.267], ["S", "2a", 0.6081, 0.1179, 0.9922], ["S", "2a", 0.8278, 0.3295, 0.7285]], "relaxed_in": "r²SCAN", "starting_structure": "a calculated one from the Materials Project"}, "values": {"electron_frohlich_coupling": null, "electron_polaron_binding_meV": null, "electron_polaron_mass_m_e": null, "hole_frohlich_coupling": null, "hole_polaron_binding_meV": null, "hole_polaron_mass_m_e": null, "mean_longitudinal_polar_phonon_meV": null}, "ground_state": {"method": "r²SCAN", "program": "dft", "energy_above_hull_meV_per_atom": 0, "magnetic_order": "none"}, "notes_on_the_results": {"notes": ["A polar vibration is so soft that the coupling depends on small errors in the forces. The lowest polar one lies at 23 cm⁻¹, and its kinetic energy is 48% Ag and 42% Hg. Adding (2.5 meV)² to the square of each vibration's energy changes the coupling by more than our limit of 8%.", "ε∞ is 7.34 and ε₀ is 12.8, and 1/ε∞ − 1/ε₀, as a mean over directions, is 0.0582. The longitudinal polar modes that screen most lie between 7 and 48 meV. One mean stands for them only roughly. Of all this, only ε∞ counts as a value.", "Electrons, at Γ: the conductivity mass is 0.13, and α uses ⟨√m⟩² = 0.13. Summed over the polar modes, α is 0.59, and with a mean phonon of 20 meV the length √(ħ/2mω) is 37.9 Å. The polaron is bound by 12.1 meV, and its mass is 0.14. None of these numbers for the electrons counts as a value, since they rest on that soft vibration.", "Holes, at Γ: the conductivity mass is 0.50, and α uses ⟨√m⟩² = 0.67, over 2 bands. Summed over the polar modes, α is 1.35, and with a mean phonon of 20 meV the length √(ħ/2mω) is 16.8 Å. The polaron is bound by 27.7 meV, and its mass is 0.76. With the band's anisotropy, the coupling is taken to add to the polaron's mass as α = 2.15 would in a round band. By direction and band, the masses run from about 0.13 to 2.1 or more, so one mass stands for them only roughly. Another valley at the zone-boundary point k = (0, 0.5, 0), 0.12 eV further from the gap, is left out. None of these numbers for the holes counts as a value, since they rest on that soft vibration.", "With so narrow a calculated gap, ε∞ and a light band's mass can be far off, and the polarons' values with them."]}, "run_times": {"this_property": ["r²SCAN DFPT Γ-point phonons, permittivity and Born charges with their ground state (16 atoms, 72 k-points, 294-point k-mesh for the density and further k-points of its own for the field's response): 9.4 min on 16 vCPUs (Intel Xeon).", "r²SCAN single point with band energies (16 atoms, 72 k-points, bands at 105 k-points): 38 s on 16 vCPUs (AMD EPYC).", "r²SCAN single point with band energies, 3 runs (16 atoms, 72 k-points, bands at 5 k-points): 36 to 43 s each on 4 vCPUs (AMD EPYC), summing to 2.0 min.", "Together these used 2.8 vCPU-hours."]}}